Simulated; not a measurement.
{"material": "amorphous B₀.₈Ti₀.₂O₁.₁₆N₀.₂₉ on GaN", "family": "amorphous insulators on GaN and silicon carbide", "design": {"channel": "GaN", "host": "B", "guest": "Ti", "share": 0.2, "nitrogen": 0.2}, "what": "one periodic stack of amorphous B₀.₈Ti₀.₂O₁.₁₆N₀.₂₉ and GaN(0001), with two interfaces", "formula": "Ga120Ti11B44H18N138O70", "method": "Quenched from the melt with the learned potential PET-MAD, and partly relaxed in r²SCAN with the channel's inner planes held. The barriers use this stack's line-up, HSE06 edges for the channel, and dielectric-dependent PBE0 edges for the vibrating glass. The channel is two mirrored halves, whose backs are capped with hydrogen and face each other across a gap.", "check_against_measurements": {"summary": "Barriers for holes were compared with 18 photoemission values from three groups, mostly of simple oxides on GaN. A change of insulator within one group's values was 0.63 eV off, against 1.03 eV for predicting no change, but among the metal oxides alone it was hardly better than predicting no change. Barriers for electrons failed the same check (1.6 eV off, no better than no change), and oxynitrides, the interface's own dipole and the other properties are unchecked.", "properties": {"barrier for holes": {"bar": "missed, with an error in a change of 0.63 eV, where 0.5 was allowed and predicting no change gives 1.03", "least_change_taken_as_resolved": "0.65 eV"}}, "failed": {"barrier for electrons": "an error in a change of 1.63 eV, against a bar of 0.50 and 1.60 for predicting no change"}}, "known_limit": "Against 12 measured cases on GaN and SiC, ten of this method's conduction edges were within about 0.8 eV, as often high as low. MgO's was about 3 eV too low, and that of an oxide of Al and Ti 1.5 eV too high. So a change in the barrier for electrons between insulators was no better than predicting none.", "caveats": ["By our own rule, a cell is partly crystallised if its cations' strongest Bragg peak is over half a perfect crystal's. Glassy ones have 0.15 to 0.4 of it, and some lie between.", "The hybrid's gaps of these glasses can miss those of real films by about 2 eV either way. Silica's is 9.9 eV against a measured 8.9 (Afanas'ev and Stesmans, 2000), and MgO's barriers on GaN are 2.3 eV for holes and 0.1 for electrons, against a measured 1.2 and 2.8 (Supardan and colleagues, 2019)."], "quench_ps": 13.8, "partly_crystallised": false, "strongest_bragg_peak_of_the_cations": 0.15, "barriers_ev": {"electrons": 1.973, "holes": 0.795}, "r2scan_gap_at_one_k_point_ev": 1.37, "largest_force_left_ev_angstrom": 0.082, "structure_from_learned_potential": {"lattice_angstrom": [[9.567, 5.524, 0.0], [-9.567, 5.524, 0.0], [0.0, 0.0, 47.521]], "sites_fractional": [["Ga", 0.9944, 0.4906, 0.5907], ["Ga", 0.1677, 0.832, 0.5877], ["Ga", 0.9983, 0.998, 0.5828], ["Ga", 0.1702, 0.3347, 0.5891], ["Ga", 0.3322, 0.6641, 0.5919], ["Ga", 0.33, 0.1671, 0.5914], ["Ga", 0.5075, 0.5116, 0.5911], ["Ga", 0.6724, 0.8328, 0.5869], ["Ga", 0.4914, 0.9921, 0.5911], ["Ga", 0.6646, 0.3297, 0.5927], ["Ga", 0.8399, 0.6741, 0.5912], ["Ga", 0.8329, 0.1599, 0.5898], ["N", 0.163, 0.6606, 0.5775], ["N", 0.3315, 0.0032, 0.5767], ["N", 0.1655, 0.1673, 0.5762], ["N", 0.3349, 0.5001, 0.577], ["N", 0.4975, 0.8293, 0.577], ["N", 0.4986, 0.3356, 0.5794], ["N", 0.675, 0.6669, 0.5753], ["N", 0.8349, 0.9992, 0.5734], ["N", 0.6631, 0.1609, 0.5785], ["N", 0.8308, 0.4995, 0.5783], ["N", 0.0054, 0.8356, 0.5745], ["N", 0.0008, 0.3282, 0.577], ["Ga", 0.1663, 0.6648, 0.536], ["Ga", 0.3335, 0.0011, 0.5356], ["Ga", 0.1682, 0.1682, 0.5347], ["Ga", 0.3344, 0.5009, 0.5359], ["Ga", 0.4988, 0.8326, 0.5359], ["Ga", 0.5004, 0.3343, 0.5369], ["Ga", 0.668, 0.6661, 0.5351], ["Ga", 0.8324, 0.0001, 0.5334], ["Ga", 0.6657, 0.1659, 0.5366], ["Ga", 0.8325, 0.4999, 0.5366], ["Ga", 0.0001, 0.8319, 0.5339], ["Ga", 0.0001, 0.3326, 0.5357], ["N", 0.0, 0.5, 0.5223], ["N", 0.1667, 0.8333, 0.5223], ["N", 0.0, 0.0, 0.5223], ["N", 0.1667, 0.3333, 0.5223], ["N", 0.3333, 0.6667, 0.5223], ["N", 0.3333, 0.1667, 0.5223], ["N", 0.5, 0.5, 0.5223], ["N", 0.6667, 0.8333, 0.5223], ["N", 0.5, 0.0, 0.5223], ["N", 0.6667, 0.3333, 0.5223], ["N", 0.8333, 0.6667, 0.5223], ["N", 0.8333, 0.1667, 0.5223], ["Ga", 0.0, 0.5, 0.4811], ["Ga", 0.1667, 0.8333, 0.4811], ["Ga", 0.0, 0.0, 0.4811], ["Ga", 0.1667, 0.3333, 0.4811], ["Ga", 0.3333, 0.6667, 0.4811], ["Ga", 0.3333, 0.1667, 0.4811], ["Ga", 0.5, 0.5, 0.4811], ["Ga", 0.6667, 0.8333, 0.4811], ["Ga", 0.5, 0.0, 0.4811], ["Ga", 0.6667, 0.3333, 0.4811], ["Ga", 0.8333, 0.6667, 0.4811], ["Ga", 0.8333, 0.1667, 0.4811], ["N", 0.1667, 0.6667, 0.4676], ["N", 0.3333, 1.0, 0.4676], ["N", 0.1667, 0.1667, 0.4676], ["N", 0.3333, 0.5, 0.4676], ["N", 0.5, 0.8333, 0.4676], ["N", 0.5, 0.3333, 0.4676], ["N", 0.6667, 0.6667, 0.4676], ["N", 0.8333, 1.0, 0.4676], ["N", 0.6667, 0.1667, 0.4676], ["N", 0.8333, 0.5, 0.4676], ["N", 0.0, 0.8333, 0.4676], ["N", 1.0, 0.3333, 0.4676], ["Ga", 0.1667, 0.6667, 0.4265], ["Ga", 0.3333, 1.0, 0.4265], ["Ga", 0.1667, 0.1667, 0.4265], ["Ga", 0.3333, 0.5, 0.4265], ["Ga", 0.5, 0.8333, 0.4265], ["Ga", 0.5, 0.3333, 0.4265], ["Ga", 0.6667, 0.6667, 0.4265], ["Ga", 0.8333, 1.0, 0.4265], ["Ga", 0.6667, 0.1667, 0.4265], ["Ga", 0.8333, 0.5, 0.4265], ["Ga", 0.0, 0.8333, 0.4265], ["Ga", 1.0, 0.3333, 0.4265], ["N", 0.0, 0.5, 0.413], ["N", 0.1667, 0.8333, 0.413], ["N", 0.0, 0.0, 0.413], ["N", 0.1667, 0.3333, 0.413], ["N", 0.3333, 0.6667, 0.413], ["N", 0.3333, 0.1667, 0.413], ["N", 0.5, 0.5, 0.413], ["N", 0.6667, 0.8333, 0.413], ["N", 0.5, 0.0, 0.413], ["N", 0.6667, 0.3333, 0.413], ["N", 0.8333, 0.6667, 0.413], ["N", 0.8333, 0.1667, 0.413], ["Ga", 0.0, 0.5, 0.3718], ["Ga", 0.1667, 0.8333, 0.3718], ["Ga", 0.0, 0.0, 0.3718], ["Ga", 0.1667, 0.3333, 0.3718], ["Ga", 0.3333, 0.6667, 0.3718], ["Ga", 0.3333, 0.1667, 0.3718], ["Ga", 0.5, 0.5, 0.3718], ["Ga", 0.6667, 0.8333, 0.3718], ["Ga", 0.5, 0.0, 0.3718], ["Ga", 0.6667, 0.3333, 0.3718], ["Ga", 0.8333, 0.6667, 0.3718], ["Ga", 0.8333, 0.1667, 0.3718], ["N", 0.1667, 0.6667, 0.3583], ["N", 0.3333, 1.0, 0.3583], ["N", 0.1667, 0.1667, 0.3583], ["N", 0.3333, 0.5, 0.3583], ["N", 0.5, 0.8333, 0.3583], ["N", 0.5, 0.3333, 0.3583], ["N", 0.6667, 0.6667, 0.3583], ["N", 0.8333, 1.0, 0.3583], ["N", 0.6667, 0.1667, 0.3583], ["N", 0.8333, 0.5, 0.3583], ["N", 0.0, 0.8333, 0.3583], ["N", 1.0, 0.3333, 0.3583], ["H", 0.3333, 1.0, 0.3369], ["H", 0.1667, 0.1667, 0.3369], ["H", 0.3333, 0.5, 0.3369], ["H", 0.5, 0.8333, 0.3369], ["H", 0.6667, 0.6667, 0.3369], ["H", 0.6667, 0.1667, 0.3369], ["H", 0.8333, 0.5, 0.3369], ["H", 0.0, 0.8333, 0.3369], ["H", 1.0, 0.3333, 0.3369], ["Ga", 0.992, 0.4914, 0.9999], ["Ga", 0.1555, 0.8267, 0.9982], ["Ga", 0.9921, 0.9963, 0.0016], ["Ga", 0.1607, 0.3261, 0.9992], ["Ga", 0.3267, 0.6613, 0.0041], ["Ga", 0.3253, 0.1565, 0.0014], ["Ga", 0.4948, 0.4963, 0.9996], ["Ga", 0.6688, 0.8322, 0.0007], ["Ga", 0.4925, 0.9889, 0.999], ["Ga", 0.6647, 0.3302, 0.0002], ["Ga", 0.8309, 0.6619, 0.0022], ["Ga", 0.8187, 0.1575, 0.0029], ["N", 0.1599, 0.6607, 0.0133], ["N", 0.3255, 0.9896, 0.0133], ["N", 0.1609, 0.1621, 0.0142], ["N", 0.3268, 0.4944, 0.0134], ["N", 0.4993, 0.8259, 0.0134], ["N", 0.494, 0.3284, 0.012], ["N", 0.663, 0.6616, 0.0137], ["N", 0.8286, 0.9957, 0.0153], ["N", 0.6512, 0.1597, 0.015], ["N", 0.8304, 0.4966, 0.0147], ["N", 0.9953, 0.8314, 0.0139], ["N", 0.9939, 0.3241, 0.0133], ["Ga", 0.165, 0.6663, 0.0548], ["Ga", 0.3326, 0.9983, 0.0543], ["Ga", 0.1659, 0.1663, 0.0549], ["Ga", 0.3326, 0.4985, 0.055], ["Ga", 0.5012, 0.8338, 0.055], ["Ga", 0.4997, 0.3326, 0.0541], ["Ga", 0.6664, 0.6662, 0.0548], ["Ga", 0.8331, 0.9994, 0.0556], ["Ga", 0.6641, 0.1658, 0.0552], ["Ga", 0.8331, 0.4993, 0.0552], ["Ga", 0.0002, 0.8336, 0.0549], ["Ga", 0.9998, 0.3322, 0.0545], ["N", 0.0, 0.5, 0.0681], ["N", 0.1667, 0.8333, 0.0681], ["N", 0.0, 0.0, 0.0681], ["N", 0.1667, 0.3333, 0.0681], ["N", 0.3333, 0.6667, 0.0681], ["N", 0.3333, 0.1667, 0.0681], ["N", 0.5, 0.5, 0.0681], ["N", 0.6667, 0.8333, 0.0681], ["N", 0.5, 0.0, 0.0681], ["N", 0.6667, 0.3333, 0.0681], ["N", 0.8333, 0.6667, 0.0681], ["N", 0.8333, 0.1667, 0.0681], ["Ga", 0.0, 0.5, 0.1093], ["Ga", 0.1667, 0.8333, 0.1093], ["Ga", 0.0, 0.0, 0.1093], ["Ga", 0.1667, 0.3333, 0.1093], ["Ga", 0.3333, 0.6667, 0.1093], ["Ga", 0.3333, 0.1667, 0.1093], ["Ga", 0.5, 0.5, 0.1093], ["Ga", 0.6667, 0.8333, 0.1093], ["Ga", 0.5, 0.0, 0.1093], ["Ga", 0.6667, 0.3333, 0.1093], ["Ga", 0.8333, 0.6667, 0.1093], ["Ga", 0.8333, 0.1667, 0.1093], ["N", 0.1667, 0.6667, 0.1228], ["N", 0.3333, 1.0, 0.1228], ["N", 0.1667, 0.1667, 0.1228], ["N", 0.3333, 0.5, 0.1228], ["N", 0.5, 0.8333, 0.1228], ["N", 0.5, 0.3333, 0.1228], ["N", 0.6667, 0.6667, 0.1228], ["N", 0.8333, 1.0, 0.1228], ["N", 0.6667, 0.1667, 0.1228], ["N", 0.8333, 0.5, 0.1228], ["N", 0.0, 0.8333, 0.1228], ["N", 1.0, 0.3333, 0.1228], ["Ga", 0.1667, 0.6667, 0.164], ["Ga", 0.3333, 1.0, 0.164], ["Ga", 0.1667, 0.1667, 0.164], ["Ga", 0.3333, 0.5, 0.164], ["Ga", 0.5, 0.8333, 0.164], ["Ga", 0.5, 0.3333, 0.164], ["Ga", 0.6667, 0.6667, 0.164], ["Ga", 0.8333, 1.0, 0.164], ["Ga", 0.6667, 0.1667, 0.164], ["Ga", 0.8333, 0.5, 0.164], ["Ga", 0.0, 0.8333, 0.164], ["Ga", 1.0, 0.3333, 0.164], ["N", 0.0, 0.5, 0.1774], ["N", 0.1667, 0.8333, 0.1774], ["N", 0.0, 0.0, 0.1774], ["N", 0.1667, 0.3333, 0.1774], ["N", 0.3333, 0.6667, 0.1774], ["N", 0.3333, 0.1667, 0.1774], ["N", 0.5, 0.5, 0.1774], ["N", 0.6667, 0.8333, 0.1774], ["N", 0.5, 0.0, 0.1774], ["N", 0.6667, 0.3333, 0.1774], ["N", 0.8333, 0.6667, 0.1774], ["N", 0.8333, 0.1667, 0.1774], ["Ga", 0.0, 0.5, 0.2186], ["Ga", 0.1667, 0.8333, 0.2186], ["Ga", 0.0, 0.0, 0.2186], ["Ga", 0.1667, 0.3333, 0.2186], ["Ga", 0.3333, 0.6667, 0.2186], ["Ga", 0.3333, 0.1667, 0.2186], ["Ga", 0.5, 0.5, 0.2186], ["Ga", 0.6667, 0.8333, 0.2186], ["Ga", 0.5, 0.0, 0.2186], ["Ga", 0.6667, 0.3333, 0.2186], ["Ga", 0.8333, 0.6667, 0.2186], ["Ga", 0.8333, 0.1667, 0.2186], ["N", 0.1667, 0.6667, 0.2321], ["N", 0.3333, 1.0, 0.2321], ["N", 0.1667, 0.1667, 0.2321], ["N", 0.3333, 0.5, 0.2321], ["N", 0.5, 0.8333, 0.2321], ["N", 0.5, 0.3333, 0.2321], ["N", 0.6667, 0.6667, 0.2321], ["N", 0.8333, 1.0, 0.2321], ["N", 0.6667, 0.1667, 0.2321], ["N", 0.8333, 0.5, 0.2321], ["N", 0.0, 0.8333, 0.2321], ["N", 1.0, 0.3333, 0.2321], ["H", 0.3333, 1.0, 0.2535], ["H", 0.1667, 0.1667, 0.2535], ["H", 0.3333, 0.5, 0.2535], ["H", 0.5, 0.8333, 0.2535], ["H", 0.6667, 0.6667, 0.2535], ["H", 0.6667, 0.1667, 0.2535], ["H", 0.8333, 0.5, 0.2535], ["H", 0.0, 0.8333, 0.2535], ["H", 1.0, 0.3333, 0.2535], ["O", 0.5307, 0.5864, 0.6268], ["B", 0.7187, 0.3307, 0.6527], ["B", 0.1139, 0.4396, 0.8938], ["B", 0.6131, 0.1963, 0.8058], ["N", 0.1184, 0.9695, 0.7082], ["O", 0.3059, 0.27, 0.9171], ["O", 0.2253, 0.4004, 0.81], ["O", 0.8608, 0.5361, 0.877], ["B", 0.6076, 0.5763, 0.8923], ["B", 0.8453, 0.5863, 0.6681], ["O", 0.2734, 0.1471, 0.6289], ["O", 0.1571, 0.6883, 0.8665], ["N", 0.4795, 0.0854, 0.8126], ["O", 0.8237, 0.8764, 0.7058], ["Ti", 0.533, 0.7959, 0.8408], ["B", 0.8887, 0.8033, 0.652], ["N", 0.8648, 0.4322, 0.8206], ["O", 0.7467, 0.5655, 0.8063], ["N", 0.5014, 0.5262, 0.96], ["Ti", 0.0181, 0.0491, 0.6899], ["N", 0.6747, 0.9929, 0.6635], ["O", 0.0431, 0.4092, 0.8676], ["O", 0.168, 0.1888, 0.6697], ["O", 0.5899, 0.5546, 0.8646], ["Ti", 0.6625, 0.8458, 0.7285], ["O", 0.2237, 0.612, 0.8163], ["B", 0.9639, 0.6981, 0.9479], ["N", 0.1934, 0.3151, 0.9594], ["O", 0.7288, 0.0865, 0.9694], ["B", 0.4608, 0.5032, 0.8509], ["O", 0.8262, 0.4767, 0.7334], ["N", 0.9088, 0.865, 0.8733], ["B", 0.9514, 0.565, 0.7465], ["O", 0.3042, 0.7752, 0.9068], ["B", 0.2152, 0.7819, 0.8873], ["O", 0.7618, 0.0286, 0.7413], ["B", 0.2603, 0.7082, 0.7949], ["N", 0.4171, 0.5902, 0.8373], ["O", 0.4276, 0.1546, 0.7024], ["O", 0.8084, 0.2494, 0.9316], ["O", 0.222, 0.5816, 0.9528], ["Ti", 0.6619, 0.6574, 0.9424], ["O", 0.6898, 0.8586, 0.8603], ["O", 0.9732, 0.0054, 0.9618], ["O", 0.0574, 0.4746, 0.9151], ["O", 0.2915, 0.6264, 0.6296], ["B", 0.7505, 0.4432, 0.8081], ["B", 0.9892, 0.3708, 0.756], ["O", 0.2347, 0.0914, 0.8703], ["O", 0.9348, 0.4205, 0.6264], ["O", 0.8377, 0.6644, 0.9619], ["B", 0.8383, 0.9395, 0.9447], ["O", 0.1628, 0.8016, 0.6288], ["O", 0.8381, 0.8441, 0.9234], ["O", 0.5421, 0.8574, 0.7048], ["N", 0.502, 0.7325, 0.6604], ["B", 0.3006, 0.8763, 0.6423], ["Ti", 0.9882, 0.5784, 0.8486], ["B", 0.8327, 0.6833, 0.8216], ["O", 0.5304, 0.6079, 0.91], ["O", 0.0272, 0.5106, 0.7585], ["O", 0.949, 0.9428, 0.6563], ["N", 0.9163, 0.7401, 0.6273], ["B", 0.1791, 0.3952, 0.654], ["B", 0.4531, 0.988, 0.8306], ["O", 0.0755, 0.2155, 0.8614], ["B", 0.2896, 0.5321, 0.8209], ["B", 0.0318, 0.2999, 0.8507], ["B", 0.5678, 0.8623, 0.676], ["B", 0.1004, 0.0343, 0.7343], ["B", 0.7353, 0.9805, 0.6372], ["O", 0.415, 0.9364, 0.6268], ["O", 0.7329, 0.1845, 0.809], ["O", 0.989, 0.6316, 0.662], ["B", 0.2159, 0.2103, 0.6428], ["O", 0.9509, 0.6546, 0.9202], ["O", 0.6554, 0.248, 0.7196], ["N", 0.8782, 0.2856, 0.7368], ["N", 0.98, 0.2863, 0.8223], ["O", 0.3643, 0.7253, 0.7767], ["O", 0.6342, 0.3263, 0.798], ["B", 0.5038, 0.7762, 0.7807], ["O", 0.3762, 0.3629, 0.8535], ["O", 0.2291, 0.4262, 0.8976], ["O", 0.2938, 0.8895, 0.7346], ["N", 0.6583, 0.6474, 0.7171], ["O", 0.7119, 0.8312, 0.9617], ["N", 0.1032, 0.7701, 0.9595], ["B", 0.8467, 0.589, 0.9011], ["B", 0.7855, 0.1262, 0.9431], ["B", 0.8552, 0.2991, 0.8169], ["O", 0.2943, 0.8806, 0.6707], ["O", 0.9594, 0.7047, 0.831], ["O", 0.1963, 0.7847, 0.7922], ["B", 0.5803, 0.7191, 0.6373], ["O", 0.4334, 0.8919, 0.8487], ["O", 0.129, 0.0012, 0.7604], ["B", 0.0797, 0.4955, 0.9436], ["O", 0.0494, 0.3589, 0.6616], ["Ti", 0.1585, 0.8513, 0.7601], ["N", 0.8218, 0.7022, 0.6746], ["O", 0.5784, 0.7582, 0.7606], ["B", 0.7729, 0.7379, 0.6989], ["O", 0.1997, 0.3221, 0.6301], ["O", 0.6332, 0.2911, 0.6305], ["O", 0.2699, 0.1029, 0.964], ["O", 0.1794, 0.8809, 0.8935], ["O", 0.5697, 0.8434, 0.805], ["O", 0.0557, 0.3237, 0.773], ["O", 0.2936, 0.4951, 0.6678], ["O", 0.7423, 0.4522, 0.6676], ["N", 0.7976, 0.2662, 0.6641], ["B", 0.3617, 0.6192, 0.653], ["Ti", 0.2411, 0.2562, 0.8773], ["B", 0.8027, 0.8351, 0.8544], ["N", 0.6922, 0.8447, 0.6255], ["B", 0.5993, 0.5122, 0.7193], ["O", 0.8281, 0.0454, 0.9299], ["B", 0.7874, 0.3387, 0.7295], ["O", 0.8602, 0.1343, 0.6968], ["O", 0.7038, 0.3408, 0.9626], ["O", 0.4067, 0.8879, 0.9653], ["B", 0.0242, 0.7204, 0.6396], ["B", 0.9324, 0.3499, 0.6499], ["O", 0.8389, 0.1028, 0.6255], ["N", 0.9625, 0.4471, 0.9614], ["Ti", 0.2869, 0.9715, 0.702], ["O", 0.0723, 0.0078, 0.9089], ["B", 0.8372, 0.1446, 0.726], ["B", 0.8197, 0.3468, 0.9516], ["Ti", 0.2657, 0.7734, 0.9439], ["B", 0.1573, 0.9862, 0.888], ["Ti", 0.1595, 0.1364, 0.9441], ["B", 0.0858, 0.3351, 0.801], ["O", 0.714, 0.5717, 0.9081], ["O", 0.047, 0.1184, 0.7284], ["O", 0.7851, 0.7714, 0.8281], ["O", 0.9953, 0.7024, 0.748], ["B", 0.9285, 0.9022, 0.9006], ["Ti", 0.3296, 0.435, 0.9351], ["B", 0.5407, 0.2589, 0.7142], ["B", 0.7703, 0.1326, 0.6751], ["O", 0.5346, 0.3795, 0.7217]]}, "structure_after_r2scan": {"lattice_angstrom": [[9.567, 5.524, 0.0], [-9.567, 5.524, 0.0], [0.0, 0.0, 47.521]], "sites_fractional": [["Ga", 0.9967, 0.4923, 0.5909], ["Ga", 0.1694, 0.8336, 0.5881], ["Ga", 0.9985, 0.9989, 0.5843], ["Ga", 0.1725, 0.3364, 0.5893], ["Ga", 0.3335, 0.6653, 0.5922], ["Ga", 0.3322, 0.1688, 0.5912], ["Ga", 0.5098, 0.5134, 0.5914], ["Ga", 0.6745, 0.8344, 0.5874], ["Ga", 0.4933, 0.9944, 0.592], ["Ga", 0.6674, 0.3311, 0.5932], ["Ga", 0.8424, 0.6762, 0.5917], ["Ga", 0.8357, 0.1618, 0.5901], ["N", 0.1648, 0.6624, 0.5775], ["N", 0.3334, 0.0041, 0.5767], ["N", 0.1664, 0.1681, 0.5763], ["N", 0.3373, 0.502, 0.5769], ["N", 0.4993, 0.8314, 0.5775], ["N", 0.5013, 0.3374, 0.5793], ["N", 0.6774, 0.6688, 0.5753], ["N", 0.8361, 0.0004, 0.5733], ["N", 0.6653, 0.162, 0.5786], ["N", 0.8328, 0.5009, 0.5784], ["N", 0.0077, 0.8377, 0.5746], ["N", 0.003, 0.3301, 0.5769], ["Ga", 0.1664, 0.665, 0.5362], ["Ga", 0.3338, 0.0011, 0.5358], ["Ga", 0.1676, 0.1678, 0.5351], ["Ga", 0.3346, 0.5012, 0.5361], ["Ga", 0.499, 0.833, 0.5364], ["Ga", 0.5009, 0.3348, 0.5372], ["Ga", 0.6684, 0.6664, 0.5353], ["Ga", 0.8328, 0.0001, 0.5337], ["Ga", 0.6659, 0.1658, 0.5369], ["Ga", 0.8325, 0.5001, 0.5369], ["Ga", 0.0003, 0.8325, 0.5344], ["Ga", 0.0004, 0.3328, 0.5358], ["N", 0.0, 0.5, 0.5223], ["N", 0.1667, 0.8333, 0.5223], ["N", 0.0, 0.0, 0.5223], ["N", 0.1667, 0.3333, 0.5223], ["N", 0.3333, 0.6667, 0.5223], ["N", 0.3333, 0.1667, 0.5223], ["N", 0.5, 0.5, 0.5223], ["N", 0.6667, 0.8333, 0.5223], ["N", 0.5, 0.0, 0.5223], ["N", 0.6667, 0.3333, 0.5223], ["N", 0.8333, 0.6667, 0.5223], ["N", 0.8333, 0.1667, 0.5223], ["Ga", 0.0, 0.5, 0.4811], ["Ga", 0.1667, 0.8333, 0.4811], ["Ga", 0.0, 0.0, 0.4811], ["Ga", 0.1667, 0.3333, 0.4811], ["Ga", 0.3333, 0.6667, 0.4811], ["Ga", 0.3333, 0.1667, 0.4811], ["Ga", 0.5, 0.5, 0.4811], ["Ga", 0.6667, 0.8333, 0.4811], ["Ga", 0.5, 0.0, 0.4811], ["Ga", 0.6667, 0.3333, 0.4811], ["Ga", 0.8333, 0.6667, 0.4811], ["Ga", 0.8333, 0.1667, 0.4811], ["N", 0.1667, 0.6667, 0.4676], ["N", 0.3333, 1.0, 0.4676], ["N", 0.1667, 0.1667, 0.4676], ["N", 0.3333, 0.5, 0.4676], ["N", 0.5, 0.8333, 0.4676], ["N", 0.5, 0.3333, 0.4676], ["N", 0.6667, 0.6667, 0.4676], ["N", 0.8333, 1.0, 0.4676], ["N", 0.6667, 0.1667, 0.4676], ["N", 0.8333, 0.5, 0.4676], ["N", 0.0, 0.8333, 0.4676], ["N", 1.0, 0.3333, 0.4676], ["Ga", 0.1667, 0.6667, 0.4265], ["Ga", 0.3333, 1.0, 0.4265], ["Ga", 0.1667, 0.1667, 0.4265], ["Ga", 0.3333, 0.5, 0.4265], ["Ga", 0.5, 0.8333, 0.4265], ["Ga", 0.5, 0.3333, 0.4265], ["Ga", 0.6667, 0.6667, 0.4265], ["Ga", 0.8333, 1.0, 0.4265], ["Ga", 0.6667, 0.1667, 0.4265], ["Ga", 0.8333, 0.5, 0.4265], ["Ga", 0.0, 0.8333, 0.4265], ["Ga", 1.0, 0.3333, 0.4265], ["N", 0.0, 0.5, 0.413], ["N", 0.1667, 0.8333, 0.413], ["N", 0.0, 0.0, 0.413], ["N", 0.1667, 0.3333, 0.413], ["N", 0.3333, 0.6667, 0.413], ["N", 0.3333, 0.1667, 0.413], ["N", 0.5, 0.5, 0.413], ["N", 0.6667, 0.8333, 0.413], ["N", 0.5, 0.0, 0.413], ["N", 0.6667, 0.3333, 0.413], ["N", 0.8333, 0.6667, 0.413], ["N", 0.8333, 0.1667, 0.413], ["Ga", 0.0, 0.5, 0.3718], ["Ga", 0.1667, 0.8333, 0.3718], ["Ga", 0.0, 0.0, 0.3718], ["Ga", 0.1667, 0.3333, 0.3718], ["Ga", 0.3333, 0.6667, 0.3718], ["Ga", 0.3333, 0.1667, 0.3718], ["Ga", 0.5, 0.5, 0.3718], ["Ga", 0.6667, 0.8333, 0.3718], ["Ga", 0.5, 0.0, 0.3718], ["Ga", 0.6667, 0.3333, 0.3718], ["Ga", 0.8333, 0.6667, 0.3718], ["Ga", 0.8333, 0.1667, 0.3718], ["N", 0.1667, 0.6667, 0.3583], ["N", 0.3333, 1.0, 0.3583], ["N", 0.1667, 0.1667, 0.3583], ["N", 0.3333, 0.5, 0.3583], ["N", 0.5, 0.8333, 0.3583], ["N", 0.5, 0.3333, 0.3583], ["N", 0.6667, 0.6667, 0.3583], ["N", 0.8333, 1.0, 0.3583], ["N", 0.6667, 0.1667, 0.3583], ["N", 0.8333, 0.5, 0.3583], ["N", 0.0, 0.8333, 0.3583], ["N", 1.0, 0.3333, 0.3583], ["H", 0.3333, 1.0, 0.3369], ["H", 0.1667, 0.1667, 0.3369], ["H", 0.3333, 0.5, 0.3369], ["H", 0.5, 0.8333, 0.3369], ["H", 0.6667, 0.6667, 0.3369], ["H", 0.6667, 0.1667, 0.3369], ["H", 0.8333, 0.5, 0.3369], ["H", 0.0, 0.8333, 0.3369], ["H", 1.0, 0.3333, 0.3369], ["Ga", 0.9973, 0.4994, 0.0013], ["Ga", 0.1592, 0.8332, 0.9991], ["Ga", 0.9967, 0.0033, 0.0013], ["Ga", 0.1665, 0.3329, 0.999], ["Ga", 0.324, 0.6622, 0.0], ["Ga", 0.3304, 0.1632, 0.0012], ["Ga", 0.5008, 0.5042, 0.9989], ["Ga", 0.6725, 0.8386, 0.0], ["Ga", 0.4956, 0.9967, 0.9995], ["Ga", 0.6716, 0.3361, 0.9991], ["Ga", 0.8356, 0.6679, 0.0017], ["Ga", 0.8257, 0.165, 0.0029], ["N", 0.1642, 0.6682, 0.014], ["N", 0.3287, 0.9961, 0.0137], ["N", 0.1656, 0.1678, 0.0141], ["N", 0.3319, 0.501, 0.0131], ["N", 0.4988, 0.8283, 0.0118], ["N", 0.5006, 0.3348, 0.0114], ["N", 0.6685, 0.6691, 0.0134], ["N", 0.832, 0.0011, 0.0153], ["N", 0.6563, 0.165, 0.0147], ["N", 0.8333, 0.5022, 0.0148], ["N", 0.998, 0.8375, 0.0141], ["N", 0.9992, 0.3306, 0.0138], ["Ga", 0.1665, 0.6673, 0.0547], ["Ga", 0.3326, 0.9991, 0.0545], ["Ga", 0.1663, 0.1671, 0.0548], ["Ga", 0.3331, 0.5001, 0.0543], ["Ga", 0.5, 0.8326, 0.054], ["Ga", 0.5008, 0.3338, 0.0537], ["Ga", 0.667, 0.6671, 0.0545], ["Ga", 0.8333, 0.9998, 0.0555], ["Ga", 0.6643, 0.1665, 0.055], ["Ga", 0.8332, 0.5001, 0.0552], ["Ga", 0.0003, 0.8341, 0.0549], ["Ga", 0.0007, 0.3329, 0.0547], ["N", 0.0, 0.5, 0.0681], ["N", 0.1667, 0.8333, 0.0681], ["N", 0.0, 0.0, 0.0681], ["N", 0.1667, 0.3333, 0.0681], ["N", 0.3333, 0.6667, 0.0681], ["N", 0.3333, 0.1667, 0.0681], ["N", 0.5, 0.5, 0.0681], ["N", 0.6667, 0.8333, 0.0681], ["N", 0.5, 0.0, 0.0681], ["N", 0.6667, 0.3333, 0.0681], ["N", 0.8333, 0.6667, 0.0681], ["N", 0.8333, 0.1667, 0.0681], ["Ga", 0.0, 0.5, 0.1093], ["Ga", 0.1667, 0.8333, 0.1093], ["Ga", 0.0, 0.0, 0.1093], ["Ga", 0.1667, 0.3333, 0.1093], ["Ga", 0.3333, 0.6667, 0.1093], ["Ga", 0.3333, 0.1667, 0.1093], ["Ga", 0.5, 0.5, 0.1093], ["Ga", 0.6667, 0.8333, 0.1093], ["Ga", 0.5, 0.0, 0.1093], ["Ga", 0.6667, 0.3333, 0.1093], ["Ga", 0.8333, 0.6667, 0.1093], ["Ga", 0.8333, 0.1667, 0.1093], ["N", 0.1667, 0.6667, 0.1228], ["N", 0.3333, 1.0, 0.1228], ["N", 0.1667, 0.1667, 0.1228], ["N", 0.3333, 0.5, 0.1228], ["N", 0.5, 0.8333, 0.1228], ["N", 0.5, 0.3333, 0.1228], ["N", 0.6667, 0.6667, 0.1228], ["N", 0.8333, 1.0, 0.1228], ["N", 0.6667, 0.1667, 0.1228], ["N", 0.8333, 0.5, 0.1228], ["N", 0.0, 0.8333, 0.1228], ["N", 1.0, 0.3333, 0.1228], ["Ga", 0.1667, 0.6667, 0.164], ["Ga", 0.3333, 1.0, 0.164], ["Ga", 0.1667, 0.1667, 0.164], ["Ga", 0.3333, 0.5, 0.164], ["Ga", 0.5, 0.8333, 0.164], ["Ga", 0.5, 0.3333, 0.164], ["Ga", 0.6667, 0.6667, 0.164], ["Ga", 0.8333, 1.0, 0.164], ["Ga", 0.6667, 0.1667, 0.164], ["Ga", 0.8333, 0.5, 0.164], ["Ga", 0.0, 0.8333, 0.164], ["Ga", 1.0, 0.3333, 0.164], ["N", 0.0, 0.5, 0.1774], ["N", 0.1667, 0.8333, 0.1774], ["N", 0.0, 0.0, 0.1774], ["N", 0.1667, 0.3333, 0.1774], ["N", 0.3333, 0.6667, 0.1774], ["N", 0.3333, 0.1667, 0.1774], ["N", 0.5, 0.5, 0.1774], ["N", 0.6667, 0.8333, 0.1774], ["N", 0.5, 0.0, 0.1774], ["N", 0.6667, 0.3333, 0.1774], ["N", 0.8333, 0.6667, 0.1774], ["N", 0.8333, 0.1667, 0.1774], ["Ga", 0.0, 0.5, 0.2186], ["Ga", 0.1667, 0.8333, 0.2186], ["Ga", 0.0, 0.0, 0.2186], ["Ga", 0.1667, 0.3333, 0.2186], ["Ga", 0.3333, 0.6667, 0.2186], ["Ga", 0.3333, 0.1667, 0.2186], ["Ga", 0.5, 0.5, 0.2186], ["Ga", 0.6667, 0.8333, 0.2186], ["Ga", 0.5, 0.0, 0.2186], ["Ga", 0.6667, 0.3333, 0.2186], ["Ga", 0.8333, 0.6667, 0.2186], ["Ga", 0.8333, 0.1667, 0.2186], ["N", 0.1667, 0.6667, 0.2321], ["N", 0.3333, 1.0, 0.2321], ["N", 0.1667, 0.1667, 0.2321], ["N", 0.3333, 0.5, 0.2321], ["N", 0.5, 0.8333, 0.2321], ["N", 0.5, 0.3333, 0.2321], ["N", 0.6667, 0.6667, 0.2321], ["N", 0.8333, 1.0, 0.2321], ["N", 0.6667, 0.1667, 0.2321], ["N", 0.8333, 0.5, 0.2321], ["N", 0.0, 0.8333, 0.2321], ["N", 1.0, 0.3333, 0.2321], ["H", 0.3333, 1.0, 0.2535], ["H", 0.1667, 0.1667, 0.2535], ["H", 0.3333, 0.5, 0.2535], ["H", 0.5, 0.8333, 0.2535], ["H", 0.6667, 0.6667, 0.2535], ["H", 0.6667, 0.1667, 0.2535], ["H", 0.8333, 0.5, 0.2535], ["H", 0.0, 0.8333, 0.2535], ["H", 1.0, 0.3333, 0.2535], ["O", 0.5347, 0.5901, 0.6266], ["B", 0.7258, 0.3321, 0.6528], ["B", 0.1365, 0.478, 0.8964], ["B", 0.6528, 0.2769, 0.8072], ["N", 0.1289, 0.0139, 0.7122], ["O", 0.3251, 0.2976, 0.9177], ["O", 0.2601, 0.4592, 0.81], ["O", 0.8927, 0.5953, 0.8741], ["B", 0.6393, 0.6276, 0.891], ["B", 0.852, 0.5878, 0.6689], ["O", 0.2777, 0.1513, 0.6285], ["O", 0.1936, 0.7141, 0.8661], ["N", 0.5185, 0.1688, 0.8139], ["O", 0.8377, 0.8826, 0.7061], ["Ti", 0.5528, 0.8607, 0.837], ["B", 0.8909, 0.8026, 0.6527], ["N", 0.9123, 0.5115, 0.8186], ["O", 0.8022, 0.6493, 0.8024], ["N", 0.518, 0.5443, 0.9597], ["Ti", 0.0116, 0.0579, 0.6881], ["N", 0.6866, 0.9978, 0.6634], ["O", 0.052, 0.435, 0.8729], ["O", 0.171, 0.1922, 0.6688], ["O", 0.6295, 0.6302, 0.863], ["Ti", 0.6771, 0.8568, 0.7293], ["O", 0.2572, 0.6718, 0.8138], ["B", 0.9797, 0.7227, 0.9476], ["N", 0.2027, 0.3346, 0.9592], ["O", 0.7565, 0.1169, 0.9679], ["B", 0.4966, 0.5728, 0.8506], ["O", 0.8585, 0.4795, 0.7277], ["N", 0.9171, 0.9225, 0.8727], ["B", 0.9769, 0.5754, 0.7416], ["O", 0.32, 0.8443, 0.9065], ["B", 0.2325, 0.8218, 0.884], ["O", 0.7794, 0.0359, 0.7399], ["B", 0.2758, 0.751, 0.7901], ["N", 0.448, 0.6543, 0.8366], ["O", 0.4561, 0.1865, 0.7033], ["O", 0.8433, 0.2805, 0.9306], ["O", 0.2516, 0.6241, 0.9581], ["Ti", 0.6791, 0.679, 0.9419], ["O", 0.715, 0.9312, 0.8545], ["O", 0.9889, 0.0271, 0.962], ["O", 0.1047, 0.5378, 0.918], ["O", 0.295, 0.6275, 0.6298], ["B", 0.7987, 0.5242, 0.806], ["B", 0.0199, 0.3898, 0.7553], ["O", 0.2676, 0.1421, 0.8717], ["O", 0.9393, 0.4255, 0.6264], ["O", 0.8508, 0.6793, 0.9616], ["B", 0.8566, 0.9606, 0.9444], ["O", 0.168, 0.8044, 0.6288], ["O", 0.8628, 0.868, 0.9236], ["O", 0.5543, 0.8605, 0.7045], ["N", 0.5078, 0.7405, 0.6595], ["B", 0.3023, 0.895, 0.643], ["Ti", 0.0252, 0.6524, 0.8462], ["B", 0.8788, 0.7646, 0.8191], ["O", 0.557, 0.6465, 0.9099], ["O", 0.0521, 0.5291, 0.7564], ["O", 0.9541, 0.944, 0.6566], ["N", 0.9224, 0.7441, 0.6276], ["B", 0.1894, 0.4044, 0.6536], ["B", 0.4852, 0.0651, 0.8306], ["O", 0.1167, 0.271, 0.8587], ["B", 0.3214, 0.592, 0.82], ["B", 0.0604, 0.3522, 0.8519], ["B", 0.5786, 0.8679, 0.676], ["B", 0.0807, 0.055, 0.7373], ["B", 0.7473, 0.9844, 0.6374], ["O", 0.4187, 0.948, 0.6279], ["O", 0.7706, 0.2613, 0.8111], ["O", 0.9961, 0.636, 0.6624], ["B", 0.2216, 0.2162, 0.6423], ["O", 0.9725, 0.6894, 0.9195], ["O", 0.6811, 0.248, 0.7203], ["N", 0.9158, 0.2946, 0.7359], ["N", 0.0176, 0.3565, 0.8236], ["O", 0.3767, 0.7681, 0.7714], ["O", 0.6785, 0.4067, 0.7978], ["B", 0.5134, 0.812, 0.7775], ["O", 0.4164, 0.4327, 0.8557], ["O", 0.2497, 0.4588, 0.8994], ["O", 0.3028, 0.9321, 0.7336], ["N", 0.6824, 0.6554, 0.7204], ["O", 0.7271, 0.8509, 0.9613], ["N", 0.1182, 0.7956, 0.9597], ["B", 0.8719, 0.6313, 0.8994], ["B", 0.8141, 0.1546, 0.9419], ["B", 0.8966, 0.3745, 0.8175], ["O", 0.2882, 0.9166, 0.6704], ["O", 0.0032, 0.7862, 0.8306], ["O", 0.1984, 0.8143, 0.7866], ["B", 0.5868, 0.7238, 0.6373], ["O", 0.4569, 0.9591, 0.8466], ["O", 0.0889, 0.0042, 0.7628], ["B", 0.1101, 0.5349, 0.9468], ["O", 0.0609, 0.3714, 0.6612], ["Ti", 0.1486, 0.8749, 0.7556], ["N", 0.8293, 0.7041, 0.6756], ["O", 0.5862, 0.7714, 0.7613], ["B", 0.7877, 0.7428, 0.7006], ["O", 0.2084, 0.3298, 0.6297], ["O", 0.6389, 0.2904, 0.6306], ["O", 0.2852, 0.1241, 0.9633], ["O", 0.1725, 0.9032, 0.8814], ["O", 0.5757, 0.8964, 0.8005], ["O", 0.086, 0.3514, 0.7744], ["O", 0.3047, 0.5009, 0.6677], ["O", 0.7495, 0.4544, 0.667], ["N", 0.8074, 0.2699, 0.6641], ["B", 0.3691, 0.6249, 0.6531], ["Ti", 0.2751, 0.3097, 0.8765], ["B", 0.8262, 0.9031, 0.8512], ["N", 0.704, 0.8476, 0.6259], ["B", 0.6308, 0.5225, 0.7253], ["O", 0.8489, 0.0671, 0.9289], ["B", 0.8191, 0.339, 0.7275], ["O", 0.8858, 0.1409, 0.6939], ["O", 0.7263, 0.3577, 0.9621], ["O", 0.4269, 0.9284, 0.9637], ["B", 0.0298, 0.7233, 0.6401], ["B", 0.9411, 0.3573, 0.6501], ["O", 0.8531, 0.1061, 0.6253], ["N", 0.9858, 0.4731, 0.9624], ["Ti", 0.2964, 0.016, 0.702], ["O", 0.0955, 0.0353, 0.9083], ["B", 0.8956, 0.1527, 0.7282], ["B", 0.8464, 0.3716, 0.9514], ["Ti", 0.2842, 0.812, 0.9435], ["B", 0.1781, 0.0256, 0.8854], ["Ti", 0.1751, 0.1586, 0.9435], ["B", 0.1198, 0.3865, 0.802], ["O", 0.7364, 0.6061, 0.9064], ["O", 0.0251, 0.1391, 0.7297], ["O", 0.8248, 0.8481, 0.8247], ["O", 0.0117, 0.7118, 0.7408], ["B", 0.9453, 0.9379, 0.9], ["Ti", 0.3467, 0.454, 0.9357], ["B", 0.5733, 0.2733, 0.7173], ["B", 0.7856, 0.1375, 0.6748], ["O", 0.577, 0.3915, 0.7298]]}, "definitions": "The barrier for holes is the channel's valence edge less the insulator's, and that for electrons is the insulator's conduction edge less the channel's. By our own rule, the glass's valence edge passes over one filled level for every 20 anions, which in oxides usually puts it 0.2 to 0.7 eV under the highest, and with nitrogen can put it further. Its conduction edge passes over up to as many empty levels that are spread over fewer than ten atoms.", "run_times": ["r²SCAN and HSE06 on the channel's crystal (4 atoms): 11 s on 16 vCPUs (Intel Xeon).", "melt, quench and vibrations of the glass with PET-MAD, 6 runs (135 atoms): 2,912 to 3,465 s each on 4 vCPUs (AMD EPYC).", "r²SCAN relaxation of the glass in the DFT code, 6 runs (135 atoms): 243 to 1,146 s each on 16 vCPUs (AMD EPYC, Intel Xeon).", "levels of the glass in the DFT code, once with HSE06 and twice with dielectric-dependent PBE0, 6 runs (135 atoms): 278 to 754 s each on 16 vCPUs (AMD EPYC, Intel Xeon).", "melt and quench of the insulator on the channel with PET-MAD, 10 runs (311 atoms): 881 to 1,618 s each on 16 vCPUs (AMD EPYC, Intel Xeon).", "r²SCAN relaxation of the stack in the DFT code, 10 runs (401 atoms): 342 to 1,033 s each on 16 vCPUs (AMD EPYC, Intel Xeon)."]}